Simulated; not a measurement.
{"formula": "CaGa2SnO6", "space_group": "R-3", "property": "electric field gradients and quadrupole couplings", "method": {"name": "r²SCAN", "program": "dft", "known_error": "In our tests on 74 crystals, 83 quadrupole couplings of various elements lay typically 10% from the measured ones, and within 25% four times in five, though small ones can be far off."}, "notes": ["The gradients are for atoms at rest. Vzz is the tensor's principal value of largest size. A coupling is the size of eQVzz/h, for the isotope's tabulated quadrupole moment Q (Stone, IAEA, INDC(NDS)-0833, 2021).", "Spin–orbit coupling is left out, which can move the gradients at and beside Sn. In our tests it moved some heavy elements' by next to nothing, and Bi's in Bi₂Se₃ by over half.", "The remaining notes are on the crystal's structure and ground state.", "The gap in r²SCAN is typically 20 to 30% too narrow, by our tests."], "structure": {"cell": {"a": 5.201, "c": 16.561}, "sites": [["Ca", "3a", 0, 0, 0], ["Ga", "6c", 0, 0, 0.1823], ["Sn", "3b", 0, 0, 0.5], ["O", "18f", 0.0028, 0.3192, 0.8967]], "relaxed_in": "r²SCAN", "starting_structure": "a calculated one from the Open Quantum Materials Database"}, "values": {"sites": {"Ca": {"Vzz_1e21_V_per_m2": -3.91, "asymmetry": 0.0, "isotope": "43Ca", "quadrupole_coupling_size_MHz": 3.86, "highest_NQR_line_MHz": 0.826}, "Ga": {"Vzz_1e21_V_per_m2": 4.99, "asymmetry": 0.0, "Vzz_axis": "along c", "isotope": "69Ga", "quadrupole_coupling_size_MHz": 20.6, "highest_NQR_line_MHz": 10.3}, "Sn": {"Vzz_1e21_V_per_m2": 7.19, "asymmetry": 0.0}, "O": {"Vzz_1e21_V_per_m2": -3.96, "asymmetry": 0.48, "isotope": "17O", "quadrupole_coupling_size_MHz": 2.45, "highest_NQR_line_MHz": 0.706}}}, "ground_state": {"method": "r²SCAN", "program": "dft", "energy_above_hull_meV_per_atom": 53, "magnetic_order": "none"}, "notes_on_the_results": {"notes": ["By Löwdin's projections, Ga's p orbital along the axis of Vzz holds 0.42 electrons, and the two across it 0.43 each on average. These counts move charge from anions to cations, so they compare only between sites with like neighbours, and to about 0.03 electron. In our tests an imbalance of under 0.2 electron followed the gradient poorly."]}, "run_times": {"this_property": ["r²SCAN single point with electric field gradients (10 atoms, 320 k-points): 7 s on 4 vCPUs (AMD EPYC).", "r²SCAN single point (10 atoms, 320 k-points): 11 s on 4 vCPUs (AMD EPYC).", "Together these used 72 vCPU-seconds."]}}